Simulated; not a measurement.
{"formula": "Y6RhZn5", "space_group": "Cmmm", "property": "plasma frequency and Fermi velocity", "method": {"name": "r²SCAN", "program": "The DFT code and BoltzTraP2 26.3.1", "known_error": "In our tests on 28 metals, its plasma frequencies missed the measured ones by 13% in the median and were mostly too high, most of all in the magnets Fe and FeSn, at 1.7 and 2.6 times the measured."}, "notes": ["BoltzTraP2 interpolated the bands from 2358 irreducible k-points. The sums over the Fermi surface are at 300 K, without spin–orbit coupling. The plasma frequency is Drude's, unscreened. All electrons are taken to have one mean free path λ, which isn't calculated. Correlations that make electrons heavier are left out."], "values": {"plasma_frequency_eV": 3.29, "rms_fermi_velocity_1e5_m_per_s": 3.77, "resistivity_times_mean_free_path_1e-16_ohm_m2": 18.0, "lowest_plasma_frequency_eV": 2.92, "highest_plasma_frequency_eV": 3.85, "resistivity_times_mean_free_path_along_best_axis_1e-16_ohm_m2": 13.7, "resistivity_times_mean_free_path_along_worst_axis_1e-16_ohm_m2": 22.2}, "structure": {"cell": {"a": 5.001, "b": 14.984, "c": 7.069}, "sites": [["Y", "4k", 0, 0, 0.2427], ["Y", "8n", 0, 0.3375, 0.2464], ["Rh", "2b", 0.5, 0, 0], ["Zn", "2c", 0.5, 0, 0.5], ["Zn", "4i", 0, 0.1725, 0], ["Zn", "4j", 0, 0.1686, 0.5]], "relaxed_in": "r²SCAN", "starting_structure": "a calculated one from the Alexandria database"}, "ground_state": {"method": "r²SCAN", "program": "dft", "energy_above_hull_meV_per_atom": 0, "magnetic_order": "none"}, "notes_on_the_results": {"notes": ["The plasma frequency is 3.85 eV along a, 3.01 along c and 2.92 along b, with a root mean square of 3.29. On their own k-mesh, these sums have 0.64 states per eV and atom at the Fermi level.", "The resistivity times λ is 13.7 × 10⁻¹⁶ Ω m² along a, 20.5 along c and 22.2 along b, with a harmonic mean of 18.0."]}, "run_times": {"this_property": ["r²SCAN single point with band energies, 10 runs (12 atoms, 162 k-points): from 10 s (bands at 70 k-points) to 46 s (bands at 1,179 k-points) on 16 vCPUs (AMD EPYC), summing to 4.1 min.", "BoltzTraP2, band interpolation and Boltzmann transport, 5 runs (12 atoms, 7 bands): from 4 s (70 irreducible k-points) to 53 s (2,358 irreducible k-points) on 4 vCPUs (AMD EPYC), summing to 75 s.", "Together these used 71 vCPU-minutes."]}}